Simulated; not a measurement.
{"formula": "MgPt6Zn", "space_group": "P4/mmm", "property": "electric field gradients and quadrupole couplings", "method": {"name": "r²SCAN", "program": "dft", "known_error": "These runs use's own PAW data, which differ from the ground state's."}, "notes": ["The gradients are for atoms at rest. Vzz is the tensor's principal value of largest size. A site's number counts its element's sites in the structure's order.", "Spin–orbit coupling is left out, which can move the gradients at and beside Pt. In our tests it moved some heavy elements' by next to nothing, and Bi's in Bi₂Se₃ by over half."], "structure": {"cell": {"a": 3.91, "c": 7.831}, "sites": [["Mg", "1a", 0, 0, 0], ["Pt", "1c", 0.5, 0.5, 0], ["Pt", "1d", 0.5, 0.5, 0.5], ["Pt", "4i", 0, 0.5, 0.2531], ["Zn", "1b", 0, 0, 0.5]], "relaxed_in": "r²SCAN", "starting_structure": "a calculated one from the Alexandria database"}, "values": {"sites": {"Mg": {"Vzz_1e21_V_per_m2": 0.0}, "Pt1": {"Vzz_1e21_V_per_m2": -10.6, "asymmetry": 0.0, "Vzz_axis": "along c"}, "Pt2": {"Vzz_1e21_V_per_m2": -6.18, "asymmetry": 0.0, "Vzz_axis": "along c"}, "Pt3": {"Vzz_1e21_V_per_m2": -7.72, "asymmetry": 0.01, "Vzz_axis": "at right angles to c"}, "Zn": {"Vzz_1e21_V_per_m2": 0.0}}}, "ground_state": {"method": "r²SCAN", "program": "dft", "energy_above_hull_meV_per_atom": 0, "magnetic_order": "none"}, "notes_on_the_results": {"notes": ["By Löwdin's projections in the DFT code, Pt1's d orbitals hold 9.10 electrons, and dxy + dx²−y² − (dxz + dyz)/2 − dz² is +0.14, with z along the axis of Vzz; Pt2's d orbitals hold 9.05 electrons, and dxy + dx²−y² − (dxz + dyz)/2 − dz² is +0.11, with z along the axis of Vzz; Pt3's d orbitals hold 9.07 electrons, and dxy + dx²−y² − (dxz + dyz)/2 − dz² is +0.13, with z along the axis of Vzz. These counts move charge from anions to cations, so they compare only between sites with like neighbours, and to about 0.03 electron. A positive imbalance makes Vzz more positive, but uneven p orbitals, which aren't counted, often outweigh it.", "At Mg and Zn, Vzz is under 0.005 in size, and is counted as zero.", "The gradient at Pt1, Pt2 and Pt3 is what is left of large parts that cancel.", "We haven't compared a gradient at Pt1, Pt2 and Pt3 with measurement, so the known error doesn't cover it."]}, "run_times": {"this_property": ["r²SCAN single point with electric field gradients (8 atoms, 3,150 k-points): 56 s on 4 vCPUs (Intel Xeon).", "r²SCAN single point with electric field gradients on a coarser k-mesh as a check (8 atoms, 1,536 k-points): 21 s on 4 vCPUs (Intel Xeon).", "r²SCAN single point (8 atoms, 810 k-points): 24 s on 4 vCPUs (AMD EPYC).", "Together these used 6.7 vCPU-minutes."]}}